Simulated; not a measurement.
{"formula": "K4PbNp3O12", "space_group": "Im-3m", "property": "effective masses", "method": {"name": "r²SCAN without spin–orbit coupling or phonons, as the bare bands' conductivity masses, averaged over each edge's carriers at 300 K", "program": "The DFT code and BoltzTraP2 26.3.1"}, "notes": ["The distance to the next band is the least at one k-point, among the states within 0.1 eV of the edge.", "The moments are held in their order, which a real crystal may have lost at 300 K. Another order, even of nearly the same energy, can halve or double a heavy mass.", "The calculated cell is nearly 8 copies of a smaller one. That folds the bands, so the next band can be the same one, brought from another wavevector.", "In reality an actinide's 5f bands are much changed by spin–orbit coupling and by correlation, which are left out, so the figures for any edge that is made of them are only a rough guide.", "The remaining notes are on the crystal's structure and ground state.", "A partly filled 5f shell has several states in r²SCAN, and a calculation can end in one that is up to 0.1 eV per atom above the lowest, with another gap and another ranking of the magnetic orders.", "The ground state's moments on neptunium are the spins alone, without the orbital moments that spin–orbit coupling brings. The real moments on neptunium, and their order, may be quite different, or they may vanish.", "r²SCAN puts the filled 5f levels of neptunium too high and the empty ones too low, so the real gap may be much wider than r²SCAN's, as it was by 1.5 to 2 eV in our tests of three dioxides.", "With spin–orbit coupling a gap in r²SCAN is usually too narrow, so it needn't be nearer the real one than the gap without.", "r²SCAN can choose the wrong magnetic order, or give one to a crystal that really has none."], "caution": "Some of these results are doubtful; see the notes after them.", "values": {"electron_mass_mₑ": 2.9, "electron_density_of_states_mass_mₑ": 5.6, "effective_density_of_conduction_states_at_300_K_per_cm3": 3.3e+20, "distance_to_the_next_conduction_band_of_its_spin_eV": 0.0, "hole_mass_mₑ": 22, "hole_density_of_states_mass_mₑ": 11, "effective_density_of_valence_states_at_300_K_per_cm3": 9.3e+20, "distance_to_the_next_valence_band_of_its_spin_eV": 0.0}, "structure": {"cell": {"a": 8.653}, "sites": [["K", "8c", 0.25, 0.25, 0.25], ["Pb", "2a", 0, 0, 0], ["Np", "6b", 0, 0.5, 0.5], ["O", "12d", 0.25, 0, 0.5], ["O", "12e", 0.2795, 0, 0]], "relaxed_in": "r²SCAN", "starting_structure": "a calculated one from the Alexandria database"}, "ground_state": {"method": "r²SCAN", "program": "dft", "energy_above_hull_meV_per_atom": 0, "magnetic_order": "antiferromagnetic"}, "notes_on_the_results": {"notes": ["Three bands of one spin meet at the conduction bottom, to within 5 meV.", "The gap of these bands, 1.65 eV, is well under HSE06's, 2.93, so their edges may be other states than the real ones, or have other shapes.", "The remaining notes are on the crystal's structure and ground state.", "The ground state's band edges weren't searched for again with spin–orbit coupling, so its gap with that may be too wide."], "on_the_method": {"known_error": "We have no test on magnets or on bands as narrow as its holes', whose masses depend strongly on the functional, and whose real carriers often hop as small polarons."}}, "run_times": {"this_property": ["r²SCAN single point with band energies, 7 runs (40 atoms, 54 k-points, spin-polarised): from 34 s (bands at 12 k-points) to 7.3 min (bands at 160 k-points) on 16 vCPUs (Intel Xeon), summing to 27 min.", "BoltzTraP2, band interpolation and Boltzmann transport (40 atoms, 28 bands, 68 irreducible k-points): 7 s on 4 vCPUs (AMD EPYC).", "Together these used 7.3 vCPU-hours."]}}